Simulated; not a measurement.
{"formula": "TaRhAl2", "space_group": "P4/mmm", "property": "relaxed structure and formation energy", "method": {"name": "r²SCAN", "program": "dft", "known_error": "On alloys and other crystals with few anions or none in our tests, it missed measured formation enthalpies by 0.05 eV per atom and volumes by 1.5% on average. Its competing phases and elements may have used any of our builds. Put on one zero, their energies agreed within 0.13 meV per atom in nine of ten, but about one magnetic run in fifty ended in another state."}, "notes": ["A learned potential took the relaxation's first steps, and DFT finished it. No distortion of lower symmetry was looked for, except any that an order of spins or orbitals brings, so the crystal may be unstable against one.", "The values with spin–orbit coupling rest on a further run, with no atom moved. All the others leave it out.", "The hull is built from a list of measured and predicted phases of these elements, in the same method. Most of those were relaxed by a learned potential and then loosely by DFT, which in a few left the potential's cell as it was.", "In our tests the cohesive energies of 22 transition metals missed by 0.4 eV per atom on average, and a compound carries its elements' errors in proportion.", "The states at the Fermi level are averaged over about 0.1 eV.", "The formation energy is relative to bcc Ta, fcc Rh and fcc Al.", "Our list of phases has no other structure of this formula, so none was compared."], "values": {"formation_energy_eV_per_atom": -0.722, "energy_above_hull_meV_per_atom": 39, "cohesive_energy_eV_per_atom": 5.87, "band_gap_eV": 0.0, "states_at_fermi_level_per_eV_per_atom": 0.3, "unenhanced_sommerfeld_coefficient_mJ_per_K2_per_mol_of_atoms": 0.7, "density_g_per_cm3": 9.45, "volume_Å3_per_atom": 14.84, "magnetic_order": "none", "formation_energy_with_spin_orbit_eV_per_atom": -0.72, "band_gap_with_spin_orbit_eV": 0.0, "states_at_fermi_level_with_spin_orbit_per_eV_per_atom": 0.29, "dimensions_of_bonding": 3, "is_polar": false, "nearest_neighbours_Å": {"Rh–Al": 2.55, "Ta–Al": 2.85}, "neighbours": {"Ta": "8 Al at 2.85 Å and 4 Ta at 2.93 Å [cuboctahedron]", "Rh": "8 Al at 2.55 Å and 4 Rh at 2.93 Å [distorted cuboctahedron]", "Al": "4 Rh at 2.55 Å, 4 Ta at 2.85 Å and 5 Al (4 at 2.93 and 1 at 3.00 Å)"}, "shortest_distances_of_other_pairs_Å": {"Ta–Rh": 3.47}, "lowest_mixture_of_other_formulas": [{"formula": "Ta2RhAl3", "space_group": "P6_3/mmc", "share_of_atoms": 0.75, "formation_energy_eV_per_atom": -0.627, "structure_is_from": "Alexandria"}, {"formula": "RhAl", "space_group": "Pm-3m", "share_of_atoms": 0.25, "formation_energy_eV_per_atom": -1.167, "structure_is_from": "the Materials Project"}], "energy_above_that_mixture_meV_per_atom": 39}, "structure": {"cell": {"a": 2.926, "c": 6.932}, "sites": [["Ta", "1a", 0, 0, 0], ["Rh", "1b", 0, 0, 0.5], ["Al", "2h", 0.5, 0.5, 0.2838]], "relaxed_in": "r²SCAN", "before_relaxation": {"source": "a calculated one from the Alexandria database", "space_group": "P4/mmm", "cell": {"a": 2.944, "c": 6.985}, "sites": [["Ta", "1a", 0, 0, 0], ["Rh", "1b", 0, 0, 0.5], ["Al", "2h", 0.5, 0.5, 0.2829]]}}, "notes_on_the_results": {"notes": ["No lower state came from starting with parallel or opposed spins.", "Its electrons could fill whole bands, but these overlap the next by at least 1.67 eV."]}, "run_times": {"relaxation_and_ground_state": ["The learned potential PET-MAD, first guess at the structure, which DFT may not use (4 atoms): 15 s on 4 vCPUs (AMD EPYC).", "r²SCAN single point, 9 runs: from 5 s (4 atoms, 576 k-points, light settings) to 15 s (8 atoms, 288 k-points, spin-polarised, light settings) on 4 vCPUs (AMD EPYC), summing to 81 s.", "r²SCAN relaxation (4 atoms, 648 k-points, 5 steps): 10 s on 4 vCPUs (AMD EPYC).", "r²SCAN relaxation (4 atoms, 3,468 k-points, 6 steps): 13 s on 16 vCPUs (AMD EPYC).", "r²SCAN single point with band energies (4 atoms, 726 k-points, bands at 325 k-points): 12 s on 4 vCPUs (AMD EPYC).", "r²SCAN single point with density of states (4 atoms, 2,744 k-points): 12 s on 4 vCPUs (AMD EPYC).", "r²SCAN+SOC single point with density of states (4 atoms, 2,744 k-points): 14 s on 16 vCPUs (AMD EPYC).", "Together these used 16 vCPU-minutes."]}}